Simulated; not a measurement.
{"reaction": "[Ga(C₆H₅N₃)(H₂O)₅]³⁺ + C₆H₅N₃ ⇌ [Ga(C₆H₅N₃)₂(H₂O)₄]³⁺ + H₂O", "what": "Binding of C₆H₅N₃, to give Ga(III) with 2 × benzotriazole, at a net charge of +3", "ligand": {"name": "benzotriazole", "as_a_neutral_molecule": "C₆H₅N₃", "SMILES_without_its_movable_protons,_and_with_its_donors_numbered": "c12ccccc1[n-:1][n:2][n:3]2"}, "about": "An equilibrium in water at 25 °C and infinite dilution, of the sort that decides what wet etches, cleans and polishes dissolve and keep in solution. A complex here has one central atom, and is given in its lowest form found, with whatever number of bound waters that has. Ions and ligands are crossed to fill series, so many of these species would really precipitate, polymerise or react further, or form too slowly to be seen, and none of that is considered.", "series": ["Binding of C₆H₅N₃, to give M(III) with 2 × benzotriazole, at a net charge of +3", "Binding of L, with a charge of 0, to give Ga(III) with 2 × L, at a net charge of +3", "Binding of C₆H₅N₃, to give Ga(III) with n × benzotriazole, at a net charge of +3"], "method": {"solvent": "There are two models of the water, both inside a continuum. The fuller one gives each solute 12 explicit outer waters, beyond any that are bound to its centre. The other has no outer waters. The continuum has no hydrogen bonds, and hydrates small or highly charged ions too weakly, so without outer waters a reaction that neutralises charge is often too favourable by many powers of ten.", "structures": "The learned potential OrbMol-v2, with a cheap continuum and corrections from DFT, searched the number of bound waters, the donors, the protons' places, the shape and the conformation. The lowest forms were then relaxed in B3LYP-D4 by PySCF, in C-PCM water with SMD's radii, with def2-SVP on H to F, def2-TZVP on heavier atoms (less the main groups' f functions), and diffuse functions on N, chalcogens and halogens. They were ranked by their free energy in ωB97M-V, the main method, less 8 kJ/mol for each bound water, which is our estimate of its gain from outer waters. The lowest was given outer waters, as were any close second and any likely form with one or two more bound waters, which may last only among outer ones. The lowest of those was then taken, by that method and the potential's vibrations, or by DFT's own where those were in doubt. It's used in every method. The model with no outer waters uses the form from which that cluster was begun, which needn't be its own lowest. Except under its clusters, a species is described below as it is with no outer waters.", "outer_waters": "The learned potential searched about 250 arrangements of the outer waters on that form, and B3LYP-D4 relaxed the whole of the likeliest cluster in which the solute keeps its protons and ligands. Its vibrations are from one-sided differences of DFT's forces, less the potential's estimate of their anharmonic error. A solute X has the chemical potential of X(H₂O)₁₂, less that of (H₂O)₁₂ at a twelfth of the liquid's concentration. One minimum so stands for the liquid's many arrangements. Bound waters may come off as it relaxes, which leaves more than 12 outer ones, and those further ones are subtracted at water's own chemical potential. The solute's conformation isn't searched again among the waters, so it may keep an inner hydrogen bond that they would really open. A free ligand, or an ion with only water's ligands, usually has the mean of two or three independent searches. Any CCSD(T) value with outer waters is ωB97M-V's, plus what CCSD(T) changes in the reaction without them, in which each proton is for this counted as H₃O⁺ less H₂O. There is none if a species has another form among the waters.", "free_energies": "All methods share the terms for nuclear motion: a rigid rotor with B3LYP-D4's unscaled harmonic vibrations, from differences of its forces, with Grimme's free-rotor entropy for modes under about 100 cm⁻¹. Small imaginary wavenumbers, which waters' nearly free turns often give, count as real. The terms include the spin's multiplicity and the symmetry number, which for a complex and its clusters is that of its donors on the nearest ideal polyhedron, halved if it's chiral and its ligand isn't. A linear complex has the whole molecule's, if that is larger. Other forms, conformers and orbital degeneracy aren't counted. Solutes are at 1 mol/L, and water is the pure liquid.", "energies": "Final energies are single points by PySCF, in the def2-TZVPD basis with density fitting, in SMD's continuum of water at 25 °C, with SMD18's radii for Br and I and at least 2 Å for each metal. Elements past Kr have def2's scalar-relativistic core potentials, and there is no other relativity, no spin–orbit coupling and no counterpoise correction. The second continuum is C-PCM, with 1.2 times the van der Waals radii (1.32 Å for H, and at least 2.4 Å for metals) and no surface tensions. The values in a vacuum are on the same structures. There most ions with two or more negative charges don't bind their last electrons, which only the basis holds in.", "water": "With outer waters, a water molecule's chemical potential is the step from (H₂O)₁₂ to (H₂O)₁₃, by the means of about 16 searches of each. Without them, it's that of one molecule in the continuum, at 55.34 mol/L.", "properties": "Charges, spins and Wiberg's bond orders are of ωB97M-V's orbitals in SMD, in intrinsic atomic orbitals that are built on the free atoms' Hartree–Fock orbitals. The frontier levels are that calculation's too, where the lowest empty one is often a diffuse state, and the dipole is about the centre of mass.", "tests": "Of 464 species that were searched again with twice the starts, 13 came out over 14 kJ/mol lower with outer waters, which is 2.5 powers of ten in a constant, and 13 as much higher. The largest fall was 25 kJ/mol. Of 925 searches of outer waters on ions that had several, 1 ended over 25 kJ/mol above their middle one, or the lower of two. Such a stray is left out, but wouldn't be noticed in a complex with a ligand, which nearly always has only one. In 189 reactions with no outer waters, ωB97M-V/def2-QZVPPD was 2.9 kJ/mol from the main method on average (4.2% of their free energies' mean size). In 189 reactions with no outer waters, ωB97M-V by Psi4 was 0.9 kJ/mol from the main method on average (1.3% of their free energies' mean size).", "runs": "The runs below include those on rival forms, whose warnings needn't apply to the forms that are used."}, "results": [{"model": "with 12 outer waters", "equation": "[Ga(C₆H₅N₃)(H₂O)₅]³⁺ + C₆H₅N₃ ⇌ [Ga(C₆H₅N₃)₂(H₂O)₄]³⁺ + H₂O", "known_error": "Against 553 binding constants that were measured, or follow from measured constants, ωB97M-V's values with 12 outer waters were 2.5 powers of ten off on average (50% of their mean size), with a mean error of +1.8. The other methods' average misses were: PBE0-D3(BJ) 3.3, r²SCAN-D4 2.9, CCSD(T) 2.5 (on 131). Between like-charged cases that differ only in the ion or the ligand, the 2741 changes were off by 67% of their measured mean size, and 92% of the 1754 of a power of ten or more had the right sign. Within one oxidation state, the 2708 changes were off by 67% of their measured mean size, and 92% of the 1736 of a power of ten or more had the right sign. The check of ωB97M-V, whose marks were 2 powers of ten, 50% and 85%, was missed. For the 270 with a ligand that we class, like this one, as binding by one donor, the mean error was +0.3, with a standard deviation of 1.9. For the 7 with this ion, the mean error was +3.3, with a standard deviation of 3.2. Too few have this case's charges or this ligand to give an error for those.", "scatter": "Independent searches of one solute's outer waters scatter by about 6 kJ/mol, which here is a standard deviation of about 1.5 in the value.", "log₁₀ K of binding": {"ωB97M-V": 1.6, "PBE0-D3(BJ)": 1.4, "r²SCAN-D4": 0.6}, "agreement": "The 3 methods agree in sign, and span 1.0, or 62% of ωB97M-V's value. They share the structures and the model of the water, whose errors aren't in that spread."}, {"model": "with no outer waters", "equation": "[Ga(C₆H₅N₃)(H₂O)₅]³⁺ + C₆H₅N₃ ⇌ [Ga(C₆H₅N₃)₂(H₂O)₄]³⁺ + H₂O", "known_error": "Against 553 binding constants that were measured, or follow from measured constants, ωB97M-V's values with no outer waters were 9.3 powers of ten off on average (185% of their mean size), with a mean error of +9.3. The other methods' average misses were: PBE0-D3(BJ) 10.0, r²SCAN-D4 10.1, LC-ωPBE-D3(BJ) 10.4, CCSD(T) 9.1 (on 188). Between like-charged cases that differ only in the ion or the ligand, the 2741 changes were off by 121% of their measured mean size, and 93% of the 1754 of a power of ten or more had the right sign. Within one oxidation state, the 2708 changes were off by 120% of their measured mean size, and 93% of the 1736 of a power of ten or more had the right sign. The check of ωB97M-V, whose marks were 2 powers of ten, 50% and 85%, was missed. For the 270 with a ligand that we class, like this one, as binding by one donor, the mean error was +6.9, with a standard deviation of 5.1. For the 7 with this ion, the mean error was +16.2, with a standard deviation of 8.6. Too few have this case's charges or this ligand to give an error for those.", "log₁₀ K of binding": {"ωB97M-V": 1.5, "PBE0-D3(BJ)": 1.8, "r²SCAN-D4": 1.3, "LC-ωPBE-D3(BJ)": 2.7}, "agreement": "The 4 methods agree in sign, and span 1.4, or 93% of ωB97M-V's value. They share the structures and the model of the water, whose errors aren't in that spread.", "in_another_continuum": {"ωB97M-V in C-PCM": 4.9}}], "free_energy's_parts_kJ_per_mol": {"ωB97M-V energy in a vacuum": -239.4, "ωB97M-V SMD solvation": 206.2, "B3LYP-D4 nuclear motion, with spin and symmetry": 24.8, "total with no outer waters": -8.5, "ωB97M-V change to the model with outer waters": -0.4, "total with 12 outer waters": -8.9}, "species": [{"species": "[Ga(C₆H₅N₃)(H₂O)₅]³⁺", "spin": "singlet", "coordination_number": 6, "shape": "octahedral", "opposite_each_other": ["H₂O and H₂O", "H₂O and H₂O", "H₂O and ring N (like atom 1) of C₆H₅N₃"], "bonds_to_the_centre": [{"donor": "ring N (like atom 1) of C₆H₅N₃", "B3LYP-D4_lengths_Å": [2.011], "ωB97M-V_bond_orders": [0.47]}, {"donor": "H₂O", "B3LYP-D4_lengths_Å": [2.007, 2.007, 2.01, 2.015, 2.022], "ωB97M-V_bond_orders": [0.4, 0.39, 0.4, 0.4, 0.39]}], "ωB97M-V_charges_e": {"Ga": 1.38, "C₆H₅N₃": 0.36, "H₂O, on average": 0.25}, "the_ligands'_movable_protons_are_on": {"ring N (like atom 1)": 1}, "most_positive_proton": {"on": "O", "ωB97M-V_charge_e": 0.458, "B3LYP-D4_bond_length_Å": 0.974}, "ωB97M-V_levels_eV": {"highest filled": -9.573, "lowest empty": -0.122}, "ωB97M-V_dipole_D": 17.92, "ωB97M-V_SMD_solvation_energy_kJ_per_mol": -1769.4, "B3LYP-D4_zero_point_energy_kJ_per_mol": 619.5, "symmetry_number": 4, "searched": {"relaxations by the learned potential": 660, "constitutions ranked by DFT": 28, "forms that DFT began to relax": 7}, "its_clusters_with_outer_waters": [{"hydrogen_bonds_given_to_the_outer_waters": 11, "hydrogen_bonds_taken_from_them": 1, "ωB97M-V_charge_on_them_e": 0.88, "B3LYP-D4_bonds_to_the_centre_Å": {"ring N (like atom 1) of C₆H₅N₃": [2.038], "H₂O": [1.99, 1.997, 2.001, 2.022, 2.024]}, "ωB97M-V_chemical_potential_less_that_with_no_outer_waters_kJ_per_mol": -73.8}]}, {"species": "C₆H₅N₃", "spin": "singlet", "the_ligands'_movable_protons_are_on": {"ring N (like atom 1)": 1}, "most_positive_proton": {"on": "N", "ωB97M-V_charge_e": 0.377, "B3LYP-D4_bond_length_Å": 1.019}, "ωB97M-V_most_negative_donor's_charge_e": -0.27, "ωB97M-V_levels_eV": {"highest filled": -8.981, "lowest empty": 0.652}, "ωB97M-V_dipole_D": 5.94, "ωB97M-V_SMD_solvation_energy_kJ_per_mol": -43.2, "B3LYP-D4_zero_point_energy_kJ_per_mol": 279.1, "symmetry_number": 1, "searched": {"relaxations by the learned potential": 176, "constitutions ranked by DFT": 2, "forms that DFT began to relax": 2}, "its_clusters_with_outer_waters": [{"hydrogen_bonds_given_to_the_outer_waters": 1, "hydrogen_bonds_taken_from_them": 2, "ωB97M-V_charge_on_them_e": -0.08, "ωB97M-V_chemical_potential_less_that_with_no_outer_waters_kJ_per_mol": 19.0}, {"hydrogen_bonds_given_to_the_outer_waters": 1, "hydrogen_bonds_taken_from_them": 2, "ωB97M-V_charge_on_them_e": -0.08, "ωB97M-V_chemical_potential_less_that_with_no_outer_waters_kJ_per_mol": 19.6}, {"hydrogen_bonds_given_to_the_outer_waters": 1, "hydrogen_bonds_taken_from_them": 2, "ωB97M-V_charge_on_them_e": -0.07, "ωB97M-V_chemical_potential_less_that_with_no_outer_waters_kJ_per_mol": 11.4}]}, {"species": "[Ga(C₆H₅N₃)₂(H₂O)₄]³⁺", "spin": "singlet", "coordination_number": 6, "shape": "octahedral", "opposite_each_other": ["H₂O and H₂O", "H₂O and ring N (like atom 1) of C₆H₅N₃", "H₂O and ring N (like atom 1) of C₆H₅N₃"], "bonds_to_the_centre": [{"donor": "ring N (like atom 1) of C₆H₅N₃", "B3LYP-D4_lengths_Å": [2.022, 2.023], "ωB97M-V_bond_orders": [0.46, 0.46]}, {"donor": "H₂O", "B3LYP-D4_lengths_Å": [2.023, 2.024, 2.028, 2.03], "ωB97M-V_bond_orders": [0.39, 0.39, 0.39, 0.39]}], "ωB97M-V_charges_e": {"Ga": 1.31, "C₆H₅N₃, on average": 0.35, "H₂O, on average": 0.25}, "the_ligands'_movable_protons_are_on": {"ring N (like atom 1)": 2}, "most_positive_proton": {"on": "O", "ωB97M-V_charge_e": 0.456, "B3LYP-D4_bond_length_Å": 0.974}, "ωB97M-V_levels_eV": {"highest filled": -9.553, "lowest empty": -0.173}, "ωB97M-V_dipole_D": 18.6, "ωB97M-V_SMD_solvation_energy_kJ_per_mol": -1575.7, "B3LYP-D4_zero_point_energy_kJ_per_mol": 839.8, "symmetry_number": 2, "searched": {"relaxations by the learned potential": 308, "constitutions ranked by DFT": 20, "forms that DFT began to relax": 9}, "B3LYP-D4_harmonic_wavenumbers_cm⁻¹": "24 28 43 51 65 88 105 120 131 134 146 152 156 161 182 186 202 217 225 228 231 233 242 311 316 344 365 400 407 446 448 453 453 470 470 485 495 553 553 581 582 652 653 680 686 718 720 722 732 750 768 777 778 796 797 801 802 887 888 918 918 994 995 1019 1020 1039 1039 1067 1068 1136 1137 1152 1153 1205 1208 1272 1273 1318 1319 1330 1330 1360 1370 1430 1432 1434 1436 1486 1488 1545 1546 1578 1593 1601 1611 1648 1649 1679 1680 3199 3199 3209 3210 3227 3227 3239 3245 3554 3559 3701 3709 3712 3717 3775 3781 3786 3790", "B3LYP-D4_atoms_Å": "Ga 0.000 0.000 0.000; C -4.069 -0.817 0.766; C -5.199 -0.890 1.595; C -5.032 -0.407 2.882; C -3.795 0.132 3.331; C -2.682 0.208 2.511; C -2.840 -0.283 1.202; N -1.979 -0.391 0.131; N -2.589 -0.935 -0.889; N -3.824 -1.191 -0.527; H -6.143 -1.305 1.240; H -5.874 -0.438 3.577; H -3.725 0.499 4.358; H -1.739 0.628 2.857; C 0.418 -2.247 3.551; C 0.122 -3.328 4.396; C -0.736 -4.281 3.874; C -1.275 -4.173 2.562; C -0.979 -3.107 1.728; C -0.114 -2.128 2.252; N 0.383 -0.946 1.746; N 1.161 -0.370 2.623; N 1.193 -1.129 3.693; H 0.544 -3.403 5.399; H -1.007 -5.147 4.482; H -1.941 -4.960 2.202; H -1.385 -3.040 0.721; O 1.991 0.362 -0.159; O -0.235 1.792 0.911; O -0.251 0.936 -1.782; O 0.299 -1.707 -1.043; H -4.464 -1.621 -1.198; H 1.757 -0.841 4.495; H 2.493 0.477 0.669; H 2.254 1.091 -0.749; H -1.032 2.310 0.700; H 0.520 2.404 0.856; H -0.115 1.900 -1.791; H 0.235 0.575 -2.545; H -0.387 -1.969 -1.684; H 1.155 -1.783 -1.499", "its_clusters_with_outer_waters": [{"hydrogen_bonds_given_to_the_outer_waters": 9, "hydrogen_bonds_taken_from_them": 1, "ωB97M-V_charge_on_them_e": 0.77, "B3LYP-D4_bonds_to_the_centre_Å": {"ring N (like atom 1) of C₆H₅N₃": [2.035, 2.067], "H₂O": [2.006, 2.01, 2.01, 2.025]}, "ωB97M-V_chemical_potential_less_that_with_no_outer_waters_kJ_per_mol": -66.5}], "the_first_cluster's_B3LYP-D4_atoms_Å": "Ga 0.000 0.000 0.000; C -4.139 -0.096 1.019; C -5.203 0.019 1.929; C -4.873 0.484 3.191; C -3.538 0.833 3.537; C -2.490 0.726 2.638; C -2.810 0.243 1.354; N -2.054 -0.022 0.233; N -2.832 -0.470 -0.717; N -4.065 -0.522 -0.275; H -6.223 -0.248 1.651; H -5.656 0.592 3.944; H -3.337 1.201 4.545; H -1.476 1.012 2.909; C -0.131 -2.018 3.710; C -0.666 -2.967 4.597; C -1.594 -3.843 4.058; C -1.976 -3.786 2.690; C -1.444 -2.854 1.814; C -0.502 -1.957 2.352; N 0.195 -0.895 1.817; N 0.935 -0.340 2.741; N 0.760 -0.993 3.864; H -0.367 -3.002 5.645; H -2.048 -4.602 4.699; H -2.712 -4.503 2.321; H -1.735 -2.820 0.766; O 2.013 0.039 -0.218; O -0.013 1.829 0.833; O -0.227 0.807 -1.822; O 0.062 -1.798 -0.895; H -4.818 -0.898 -0.921; H 1.269 -0.647 4.725; H 2.647 0.267 0.531; H 2.329 0.500 -1.012; H -0.239 2.543 0.188; H 0.779 2.150 1.362; H -0.339 1.788 -1.836; H 0.467 0.548 -2.497; H -0.600 -1.977 -1.626; H 0.949 -2.016 -1.282; O 2.382 -2.339 -2.182; H 2.409 -3.177 -2.670; H 3.205 -2.311 -1.669; O 3.690 0.634 1.709; H 3.677 -0.024 2.421; H 4.642 0.755 1.449; O 2.029 2.692 2.273; H 2.392 3.532 1.951; H 2.728 2.010 2.103; O -5.832 -1.622 -1.994; H -5.281 -2.279 -2.495; H -6.166 -1.003 -2.662; O -4.191 -3.442 -3.201; H -3.296 -3.030 -3.138; H -4.344 -3.577 -4.149; O -0.629 3.430 -1.273; H -0.026 4.138 -1.548; H -1.523 3.797 -1.363; O -0.611 -1.074 -5.000; H 0.191 -0.668 -4.598; H -1.081 -0.340 -5.423; O 2.014 0.181 5.950; H 2.968 0.018 6.014; H 1.926 1.123 5.646; O 1.547 -0.103 -3.554; H 1.976 -0.880 -3.124; H 2.261 0.451 -3.904; O -1.802 -2.095 -2.779; H -1.433 -1.689 -3.606; H -2.277 -1.377 -2.308; O 6.278 0.988 1.008; H 6.502 0.601 0.147; H 6.521 1.924 0.926; O 1.639 2.716 5.021; H 0.723 2.988 5.182; H 1.742 2.730 4.040"}], "run_times": ["a search by a learned potential (OrbMol-v2, with a cheap continuum), with single points by B3LYP-D4 in C-PCM water in PySCF (33 atoms): 670 s on 16 vCPUs (AMD EPYC).", "relaxation of the likeliest forms by B3LYP-D4 in C-PCM water, in PySCF, 2 runs (30 to 41 atoms): 1,098 to 2,619 s each on 16 vCPUs (AMD EPYC).", "a search by a learned potential (OrbMol-v2, with a cheap continuum), with single points and forces by B3LYP-D4 in C-PCM water in PySCF, 3 runs (30 to 41 atoms): 560 to 2,435 s each on 16 vCPUs (AMD EPYC, Intel Xeon).", "a search by a learned potential (OrbMol-v2, with a cheap continuum), with single points by B3LYP-D4 in C-PCM water in PySCF, 2 runs (3 to 14 atoms): 18 to 173 s each on 8 vCPUs (AMD EPYC).", "relaxation of the likeliest forms by B3LYP-D4 in C-PCM water, in PySCF, 2 runs (3 to 14 atoms): 17 to 103 s each on 4 vCPUs (AMD EPYC).", "vibrations by B3LYP-D4 in C-PCM water, in PySCF, 2 runs (3 to 14 atoms): 5 to 401 s each on 4 vCPUs (AMD EPYC).", "def2-TZVPD single points in PySCF, in four functionals in SMD water, and in ωB97M-V also in C-PCM and a vacuum, 2 runs (3 to 14 atoms): 11 to 307 s each on 4 vCPUs (AMD EPYC).", "def2-TZVPD single points in PySCF, in four functionals in SMD water, and in ωB97M-V also in C-PCM and a vacuum, 4 runs (30 atoms): 1,004 to 1,195 s each on 8 vCPUs (AMD EPYC).", "vibrations by B3LYP-D4 in C-PCM water, in PySCF (30 atoms): 1,345 s on 16 vCPUs (AMD EPYC).", "a search of outer waters by a learned potential (OrbMol-v2, with a cheap continuum), 5 runs (50 to 77 atoms): 1,027 to 2,281 s each on 32 vCPUs (AMD EPYC).", "relaxation with outer waters by B3LYP-D4 in C-PCM water, in PySCF, 2 runs (66 to 77 atoms): 1,537 to 2,002 s each on 32 vCPUs (AMD EPYC, Intel Xeon).", "vibrations with outer waters by B3LYP-D4 in C-PCM water, in PySCF, 17 runs (50 to 77 atoms): 1,050 to 6,343 s each on 32 vCPUs (AMD EPYC, Intel Xeon).", "def2-TZVPD single points in PySCF, in three functionals in SMD water (66 atoms): 1,504 s on 32 vCPUs (AMD EPYC).", "relaxation with outer waters by B3LYP-D4 in C-PCM water, in PySCF, 3 runs (50 atoms): 621 to 928 s each on 16 vCPUs (AMD EPYC).", "def2-TZVPD single points in PySCF, in three functionals in SMD water, 3 runs (50 atoms): 852 to 1,136 s each on 16 vCPUs (AMD EPYC, Intel Xeon).", "def2-TZVPD single points in PySCF, in four functionals in SMD water, and in ωB97M-V also in C-PCM and a vacuum, 4 runs (41 atoms): 2,047 to 2,636 s each on 16 vCPUs (AMD EPYC).", "vibrations by B3LYP-D4 in C-PCM water, in PySCF, 2 runs (41 atoms): 1,444 to 1,856 s each on 32 vCPUs (AMD EPYC, Intel Xeon).", "def2-TZVPD single points in PySCF, in three functionals in SMD water (77 atoms): 3,022 s on 60 vCPUs (Intel Xeon)."]}